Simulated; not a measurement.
{"formula": "ZnO", "space_group": "P6_3mc", "property": "sound speeds, the Debye temperature, and rough estimates of the thermal conductivity", "method": {"name": "Christoffel's equation for sound, starting from the crystal as relaxed in LDA", "program": "dft", "run_in": "LDA", "by_quantity": ["Debye temperature, longitudinal speed of sound, transverse speed of sound: LDA, from the elastic constants"], "in_general": "The elastic constants, from strained cells in the ground state's own method, give the speeds and the Debye temperature. Cahill's model gives the conductivity of a glass, and Slack's formula a rough one for the crystal, with no scattering calculated and the anharmonicity guessed from Poisson's ratio. In our test on 51 measured crystals, with r²SCAN's elastic constants, Slack's was typically off by a factor of 2.6, either way. The ground state's own program gives the stresses. Our own scripts fit the elastic constants to them, and apply the published formulas."}, "values": {"longitudinal_sound_speed_of_a_polycrystal_in_km/s": 6.06, "shear_sound_speed_of_a_polycrystal_in_km/s": 2.68, "Debye_mean_of_the_sound_speeds_in_km/s": 3.02, "highest_sound_speed_in_any_direction_in_km/s": 6.33, "lowest_sound_speed_in_any_direction_in_km/s": 2.52, "acoustic_impedance_of_a_polycrystal_in_MRayl": 36.1, "Debye_temperature_from_the_elastic_constants_in_K": 400, "least_lattice_thermal_conductivity_at_300_K_by_Cahill's_model_in_W/(m_K)": 1.07, "lattice_thermal_conductivity_at_300_K_by_Slack's_formula_in_W/(m_K)": 4.0}, "structure": {"cell": {"a": 3.187, "c": 5.152}, "sites": [["Zn", "2b", "1/3", "2/3", 0], ["O", "2b", "1/3", "2/3", 0.3784]], "relaxed_in": "LDA", "starting_structure": "a measured one from the Crystallography Open Database"}, "notes_on_the_results": {"notes": ["Sound, from the elastic constants by the DFT code's LDA: in a polycrystal 6.06 km/s lengthwise and 2.68 in shear, from a bulk modulus of 162 GPa, a shear modulus of 42.8 GPa and a density of 5.96 g/cm³. Its acoustic impedance is 36.1 MRayl.", "The three waves' speeds in km/s are 6.10, 2.65 and 2.52 along a; 6.33, 2.52 and 2.52 along c. Over all directions they range from 2.52 to 6.33.", "Debye temperature: 400 K, from a mean speed of 3.02 km/s, which is over the single crystal's directions and weights the slowest waves most.", "Cahill's model gives 1.07 W/(m K) at 300 K for the conductivity that its lattice would have as a glass, which is roughly the least that it could have.", "Slack's formula gives 4 W/(m K) at 300 K, for 4 atoms in the primitive cell and a Grüneisen parameter of 2.39, which is only guessed from Poisson's ratio, 0.38. No scattering of phonons was calculated."]}, "run_times": {"this_calculation": ["LDA relaxation in a fixed cell for the elastic constants, 4 runs (4 atoms, 1,352 k-points): from 13 s (4 steps) to 64 s (3 steps) on 4 vCPUs (Intel Xeon), summing to 2.8 min."]}}